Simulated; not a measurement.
{"material": "amorphous Zr₆₄Ti₁₇Al₁₂W₇", "family": "amorphous metals", "design": {"base": "Zr", "second": "Ti", "second_percent": 17, "third": "Al", "third_percent": 12, "fourth": "W", "fourth_percent": 7}, "nominal_atomic_percent": {"Al": 12.0, "Ti": 17.0, "W": 7.0, "Zr": 64.0}, "method": "One cell of this glass, which learned potentials quenched from the melt and DFT then relaxed. One cell's values scatter about the glass's. So fast a quench leaves more disorder than a real glass has, and the composition may really crystallise or unmix. VASP then calculated the cells in r²SCAN at one k-point, without spin. A cell counts as relaxed if no force is over 0.15 eV/Å. For the moduli, our DFT code relaxed the atoms of this cell further, to a tolerance of 0.01 eV/Å, in r²SCAN at one k-point, at VASP's volume and with spin treated as in VASP. Atoms moved by up to 0.57 Å, so the moduli are of a slightly different structure from the other values'. Our DFT code then relaxed the atoms again under each of six strains, at ±1%. A cell gives no moduli if an atom then moves by over 0.15 Å. One k-point is coarse for a metal, so a finer mesh could move the moduli either way. The moduli are Voigt's averages, an upper bound. Neighbours are counted within the mean of their solid-angle shells, and their means are over the atoms. The mean bond length averages each kind of bond's median. The formation energy is from the elements' crystals and molecules, whose runs had their own cutoff and k-meshes, with no correction.", "check_against_measurements": {"summary": "Against measurements on amorphous metals, this method's mean error, and its root-mean-square error in a change, were: density 3% high and 9% (31 cases); Young's modulus 9% low and 17% (58 cases, and 2 with no value). Over amorphous materials of all sorts, they were 1% high and 2% for 50 bond lengths, and 1% high and 13% for 53 coordination numbers. No formation energy or thermal conductivity was compared. Magnetisations were compared almost only for alloys rich in Fe, Co and Ni. The spins start parallel, so a dilute alloy can keep a moment here and really be no ferromagnet, as Co₄₅Y₅₅ did, with 0.12 T. Moduli for which DFT relaxed the atoms under strain, as here, weren't compared with measurements. In those that were, a learned potential proposed how the atoms shift, which relaxes them less fully, and so gives stiffer values. So this record's method is probably further below measured moduli, on average, than that comparison shows.", "properties": {"density": {"bar": "missed, with an error in a change of 9%, against a bar of 5.5% and 80% for predicting no change", "least_change_taken_as_resolved": "10%"}, "Young's modulus": {"bar": "unchecked", "least_change_taken_as_resolved": "22%"}}}, "atoms_in_the_cell": {"Al": 12, "Ti": 17, "W": 7, "Zr": 64}, "density_g_per_cm3": 6.587, "youngs_modulus_gpa": 73.172, "mean_coordination": 12.4, "mean_bond_length_angstrom": 3.109, "formation_energy_ev_per_atom": 0.015, "bulk_modulus_gpa": 100.932, "shear_modulus_gpa": 26.528, "failures": [], "structure_from_the_learned_potential": {"cubic_cell_side_angstrom": 12.789, "positions_angstrom": {"Al": [[10.092, 5.848, 1.574], [9.775, 7.431, 6.033], [1.25, 7.872, 5.192], [2.219, 11.433, 3.024], [2.071, 0.903, 12.14], [8.444, 10.442, 0.312], [3.472, 10.328, 8.582], [11.206, 2.032, 8.107], [1.994, 0.773, 5.155], [8.04, 5.35, 6.863], [1.454, 4.057, 1.091], [5.85, 7.17, 11.688]], "Ti": [[7.441, 8.107, 7.653], [7.313, 4.986, 2.324], [4.222, 2.496, 0.124], [0.037, 6.528, 1.484], [3.424, 8.563, 10.926], [6.002, 3.57, 8.162], [5.414, 6.015, 7.046], [12.294, 2.037, 0.078], [7.065, 5.904, 9.489], [4.551, 6.902, 9.285], [6.174, 4.68, 0.189], [5.761, 9.2, 9.621], [9.72, 8.041, 3.334], [12.38, 7.406, 7.432], [6.846, 0.969, 8.607], [12.598, 12.024, 4.009], [2.067, 6.569, 2.778]], "W": [[11.21, 0.815, 2.462], [2.947, 4.666, 8.276], [1.184, 5.358, 6.574], [6.441, 2.418, 1.579], [10.749, 3.232, 11.053], [11.493, 7.981, 10.241], [2.008, 12.628, 9.018]], "Zr": [[8.721, 2.229, 3.47], [0.571, 8.604, 12.068], [6.848, 0.291, 12.484], [1.546, 3.77, 4.211], [11.735, 3.672, 2.471], [4.017, 0.118, 7.261], [9.133, 3.059, 0.581], [4.476, 4.634, 10.661], [8.468, 8.432, 10.793], [0.222, 9.117, 2.818], [5.106, 9.044, 6.384], [10.687, 8.417, 0.455], [9.423, 12.403, 7.758], [9.961, 0.093, 0.27], [6.607, 11.139, 7.607], [9.904, 6.415, 8.896], [4.515, 1.599, 3.413], [4.952, 12.064, 10.383], [12.606, 0.636, 10.28], [1.525, 3.416, 10.92], [11.165, 4.554, 6.505], [6.375, 3.944, 4.832], [7.897, 11.258, 10.253], [12.036, 5.333, 12.131], [8.945, 3.618, 9.014], [0.176, 11.729, 0.843], [10.154, 9.476, 8.265], [11.605, 9.745, 5.506], [11.981, 6.37, 4.257], [3.869, 1.943, 9.747], [2.873, 6.203, 12.652], [6.882, 7.11, 4.551], [11.91, 1.942, 4.982], [8.802, 2.423, 6.468], [2.663, 7.793, 7.495], [10.328, 10.77, 2.545], [7.415, 12.481, 2.521], [1.978, 10.625, 6.048], [6.839, 2.814, 10.953], [8.885, 5.552, 11.704], [12.321, 4.585, 9.063], [4.153, 4.4, 2.361], [12.559, 12.394, 7.166], [3.901, 3.077, 6.207], [7.81, 7.654, 1.091], [6.738, 0.747, 5.512], [9.291, 5.084, 4.195], [2.835, 9.288, 1.031], [1.5, 6.532, 9.846], [9.473, 0.984, 10.351], [1.301, 2.347, 7.628], [4.67, 11.598, 4.533], [4.193, 12.339, 1.091], [5.696, 9.98, 12.514], [3.556, 8.936, 3.896], [8.185, 9.962, 5.3], [3.648, 5.975, 5.018], [10.949, 10.688, 11.062], [2.308, 11.05, 11.305], [1.505, 1.416, 2.245], [6.463, 9.707, 2.757], [0.546, 9.898, 8.988], [5.022, 7.213, 1.756], [9.768, 12.501, 4.899]]}}, "structure_relaxed_by_dft": {"cubic_cell_side_angstrom": 12.771, "positions_angstrom": {"Al": [[10.03, 5.856, 1.547], [9.752, 7.382, 6.014], [1.301, 7.859, 5.186], [2.257, 11.491, 3.062], [2.105, 0.887, 12.14], [8.375, 10.421, 0.393], [3.443, 10.332, 8.535], [11.199, 2.06, 8.053], [1.978, 0.778, 5.156], [8.02, 5.336, 6.831], [1.486, 4.081, 1.066], [5.848, 7.142, 11.66]], "Ti": [[7.507, 8.135, 7.602], [7.306, 4.987, 2.353], [4.251, 2.446, 0.119], [12.728, 6.528, 1.562], [3.382, 8.506, 10.815], [5.946, 3.635, 8.191], [5.376, 6.01, 6.938], [12.28, 1.803, 0.033], [7.05, 5.81, 9.532], [4.519, 6.694, 9.254], [6.265, 4.638, 0.201], [5.715, 9.12, 9.572], [9.827, 7.994, 3.334], [12.363, 7.37, 7.398], [6.772, 0.973, 8.662], [12.566, 11.972, 4.001], [2.206, 6.734, 2.671]], "W": [[11.181, 0.832, 2.451], [2.999, 4.588, 8.287], [1.214, 5.4, 6.569], [6.491, 2.362, 1.718], [10.74, 3.218, 11.129], [11.459, 7.927, 10.293], [1.967, 12.58, 8.863]], "Zr": [[8.823, 2.233, 3.59], [0.575, 8.621, 12.166], [6.682, 0.401, 12.494], [1.528, 3.881, 4.146], [11.732, 3.663, 2.332], [4.048, 0.169, 7.256], [9.088, 2.973, 0.649], [4.453, 4.569, 10.763], [8.455, 8.46, 10.746], [0.238, 9.129, 2.833], [5.149, 9.03, 6.425], [10.624, 8.417, 0.364], [9.475, 12.333, 7.847], [9.899, 12.766, 0.262], [6.694, 11.111, 7.62], [9.842, 6.433, 8.845], [4.386, 1.606, 3.367], [4.822, 11.992, 10.439], [12.624, 0.723, 10.194], [1.485, 3.385, 10.904], [11.156, 4.55, 6.52], [6.387, 3.911, 4.773], [7.899, 11.36, 10.363], [12.094, 5.386, 12.159], [8.961, 3.601, 8.971], [0.209, 11.669, 0.887], [10.103, 9.466, 8.204], [11.572, 9.709, 5.513], [12.018, 6.317, 4.294], [3.864, 1.912, 9.735], [2.837, 6.196, 12.597], [6.837, 7.136, 4.522], [11.902, 2.011, 4.933], [8.713, 2.348, 6.573], [2.689, 7.752, 7.52], [10.337, 10.652, 2.585], [7.561, 12.452, 2.504], [1.944, 10.626, 6.024], [6.94, 2.886, 10.891], [8.922, 5.53, 11.667], [12.22, 4.595, 9.135], [4.183, 4.438, 2.263], [12.478, 12.409, 7.13], [3.978, 3.055, 6.167], [7.792, 7.694, 1.256], [6.78, 0.663, 5.37], [9.318, 5.046, 4.175], [2.878, 9.374, 0.976], [1.428, 6.529, 9.785], [9.514, 0.993, 10.34], [1.282, 2.435, 7.623], [4.647, 11.593, 4.659], [4.152, 12.302, 1.077], [5.683, 9.943, 12.475], [3.579, 8.934, 3.923], [8.181, 9.97, 5.214], [3.668, 5.894, 4.956], [10.993, 10.741, 10.996], [2.085, 11.032, 11.164], [1.402, 1.464, 2.244], [6.199, 9.851, 2.753], [0.487, 9.804, 8.887], [5.035, 7.263, 1.703], [9.784, 12.485, 4.916]]}}, "run_times": ["tight r²SCAN relaxation in our DFT code, 6 runs (100 atoms): 32 to 212 s each on 16 vCPUs (AMD EPYC, Intel Xeon).", "r²SCAN relaxations in our DFT code at a strain of each sign, 22 runs (100 atoms): 62 to 205 s each on 16 vCPUs (AMD EPYC, Intel Xeon)."]}